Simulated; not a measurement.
{"formula": "Mg7Ni2In2", "space_group": "Immm", "property": "orbital make-up of the electronic states", "method": {"name": "r²SCAN, with Löwdin's projections of the states", "program": "our DFT code", "known_error": "In our tests on 61 crystals, our DFT code and VASP agreed within 0.05 eV on a centre and 1 point on a share nine times in ten, but another choice of orbitals often changes a share by 10 to 60% of itself, and typically moves a centre by 0.1 eV, or by 0.3 for an early metal's d and 0.7 for a metal's p."}, "notes": ["Our DFT code projects the states on free atoms' orbitals, made orthogonal by Löwdin's method, and our own script averages over energy, so counts and shares are approximate.", "A shell's centre is the mean energy of the middle 80% of its filled states, over all its element's atoms, and its marks are the means around their 10% and 90% points. Its count includes its share of the bonds, so a formally empty shell has one too.", "Energies are from the Fermi level, and states are counted down to −12 eV, or −17 for In 5s and In 5p. A shell may have gaps between its marks, so its centre is a mean and needn't be a level. Weight in a distant band can pull a mark far out, and the centre too.", "Densities of states are of both spins, and are converged to about 5%, except beside narrow peaks and in dips. Those at the Fermi level are averaged over about 0.1 eV, so beside a steep edge they take in its tail.", "These states are calculated without spin–orbit coupling, which would split In 5p."], "caution": "Some of these results are doubtful; see the notes after them.", "values": {"filled_shells": {"Ni 3d": {"electrons_per_atom": 9.1, "centre_eV": -1.59, "lower_mark_eV": -2.3, "upper_mark_eV": -0.9}, "In 5s": {"electrons_per_atom": 1.5, "centre_eV": -5.76, "lower_mark_eV": -8.0, "upper_mark_eV": -2.2}, "In 5p": {"electrons_per_atom": 3.3, "centre_eV": -2.66, "lower_mark_eV": -5.6, "upper_mark_eV": -0.6}}, "states_at_the_fermi_level_per_eV_per_atom": 0.31, "mean_states_per_eV_per_atom_in_ranges_from_the_fermi_level": {"−1.5 to 0 eV": 0.72, "−0.3 to 0 eV": 0.33, "0 to 0.3 eV": 0.3, "0 to 1.5 eV": 0.33}, "shares_at_the_fermi_level_percent": {"In 5p": 25, "Ni 3d": 19, "In 5s": 3, "the rest": 53}, "states_at_the_fermi_level_per_eV_per_atom_of_its_element": {"Ni 3d": 0.33, "In 5s": 0.047, "In 5p": 0.43}}, "structure": {"cell": {"a": 4.528, "b": 8.779, "c": 10.636}, "sites": [["Mg", "2a", 0, 0, 0], ["Mg", "4j", 0.5, 0, 0.1517], ["Mg", "8l", 0, 0.2721, 0.1429], ["Ni", "4h", 0, 0.2597, 0.5], ["In", "4i", 0, 0, 0.3562]], "relaxed_in": "r²SCAN", "starting_structure": "a calculated one from the Alexandria database"}, "ground_state": {"method": "r²SCAN", "program": "our DFT code", "energy_above_hull_meV_per_atom": 60, "magnetic_order": "none"}, "notes_on_the_results": {"notes": ["Within 1.5 eV of the Fermi level the density of states, per eV and atom and averaged over about 0.1 eV, is highest (2.06) at the lower end of that range. Within 1.5 eV of the Fermi level it is lowest (0.27) at +0.40 eV.", "The rest of the states lies in shells that aren't named, such as most elements' outer s, or in no orbital, as between the atoms. At the Fermi level it is so large that the named shells are a poor description. Most metals' empty p shells aren't projected on, so their neighbours' counts and shares take in part of that weight."]}, "run_times": {"this_property": ["Our DFT code, r²SCAN single point with density of states (11 atoms, 9×9×9 k-mesh, 16×16×16 k-mesh for the density of states): 50 s on 16 vCPUs (AMD EPYC)."]}}